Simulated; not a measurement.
{"formula": "KAg2PuCl6", "space_group": "R-3", "property": "relaxed structure and formation energy", "method": {"name": "r²SCAN+U (U = 1 eV on Pu)", "program": "dft", "known_error": "On 18 oxides and halides of Np and Pu in our tests, each left out of the fit of its elements' energies, it missed measured formation enthalpies by 0.04 eV per atom on average, but, partly against estimated enthalpies, it put some halides 0.05 to 0.27 too low."}, "notes": ["A learned potential took the relaxation's first steps, and DFT finished it. No distortion of lower symmetry was looked for, except any that an order of spins or orbitals brings, so the crystal may be unstable against one.", "The values with spin–orbit coupling rest on a further run, with no atom moved and the spins started along c. All the others leave it out.", "The hull is built from a list of measured and predicted phases of these elements, in the same method. Most of those were relaxed by a learned potential and then loosely by DFT, which in a few left the potential's cell as it was.", "The energies of the metals with a U, and of O₂, F₂ and Cl₂, each have a shift that is fitted to measured formation enthalpies.", "The density takes Pu's mass number as 244.", "The formation energy is relative to bcc K, fcc Ag, Pu's fitted energy and Cl₂'s fitted energy.", "Our list of phases has no other structure of this formula, so none was compared.", "The moments on plutonium are the spins alone, without the orbital moment, which opposes the spin and is usually as large or larger. The real moments on plutonium, and their order, may be quite different, or they may vanish. With five 5f electrons plutonium's real moment is about 1 μB at most, and with six it is zero, so a larger spin here doesn't mean a larger real moment.", "Plutonium has no stable isotope, so this crystal is radioactive.", "The formation energy isn't corrected for spin–orbit coupling.", "In our tests on NpO₂ and PuO₂, the gap in r²SCAN+U was 0.9 to 1.4 eV too narrow (against the measured gaps in McCleskey et al., J. Appl. Phys. 113, 013515, 2013).", "With spin–orbit coupling a gap in r²SCAN+U is usually too narrow, so it needn't be nearer the real one than the gap without.", "r²SCAN+U can choose the wrong magnetic order, or give one to a crystal that really has none.", "With a U, an order of the f orbitals can distort a crystal far more than it really does."], "caution": "Some of these results are doubtful; see the notes after them.", "structure": {"cell": {"a": 7.174, "c": 19.672}, "sites": [["K", "3a", 0, 0, 0], ["Ag", "6c", 0, 0, 0.3156], ["Pu", "3b", 0, 0, 0.5], ["Cl", "18f", 0.0207, 0.3806, 0.0806]], "relaxed_in": "r²SCAN+U (U = 1 eV on Pu)", "before_relaxation": {"source": "a calculated one from the Alexandria database", "space_group": "R3", "cell": {"a": 7.315, "c": 19.698}, "sites": [["K", "3a", 0, 0, 0], ["Ag", "3a", 0, 0, 0.254], ["Ag", "3a", 0, 0, 0.6973], ["Pu", "3a", 0, 0, 0.4941], ["Cl", "9b", 0.0161, 0.6477, 0.0858], ["Cl", "9b", 0.0556, 0.3708, 0.253]]}}, "values": {"formation_energy_eV_per_atom": -1.661, "energy_above_hull_meV_per_atom": 45, "band_gap_eV": 1.94, "gap_is_direct": true, "least_direct_gap_eV": 1.94, "density_g_per_cm3": 4.04, "volume_Å3_per_atom": 29.23, "magnetic_order": "ferromagnetic", "kind_of_order_is_decided_in_this_method": false, "net_moment_μB_per_formula_unit": 5.0, "band_gap_with_spin_orbit_eV": 1.8, "dimensions_of_bonding": 3, "is_polar": false, "nearest_neighbours_Å": {"Ag–Cl": 2.69, "Pu–Cl": 2.74, "K–Cl": 3.1}, "neighbours": {"K": "6 Cl at 3.10 Å [KCl₆ octahedron, angles 84 to 96°]", "Ag": "6 Cl (3 at 2.69 and 3 at 2.90 Å) [AgCl₆ octahedron, angles 80 to 101°]", "Pu": "6 Cl at 2.74 Å [PuCl₆ octahedron, angles 86 to 94°]", "Cl": "2 Ag at 2.69 and 2.90 Å, 1 Pu at 2.74 Å and 1 K at 3.10 Å"}, "shortest_distances_of_other_pairs_Å": {"Ag–Pu": 3.63}, "lowest_mixture_of_other_formulas": [{"formula": "AgCl", "space_group": "Fm-3m", "share_of_atoms": 0.4, "formation_energy_eV_per_atom": -0.63, "structure_is_from": "the Materials Project"}, {"formula": "K2PuCl5", "space_group": "Pnma", "share_of_atoms": 0.4, "formation_energy_eV_per_atom": -2.403, "structure_is_from": "the Materials Project"}, {"formula": "PuCl3", "space_group": "P6_3/m", "share_of_atoms": 0.2, "formation_energy_eV_per_atom": -2.461, "structure_is_from": "the Materials Project"}], "energy_above_that_mixture_meV_per_atom": 45}, "notes_on_the_results": {"notes": ["The crystal's relaxation moved far from the starting structure.", "The crystal's relaxation began in space group R3 with 10 atoms in the primitive cell, and ended within 0.03 Å of the higher symmetry of space group R-3.", "Through its 6 Cl, Ag shares a face with 1 Pu, edges with 3 Ag, and corners with 3 Pu. Through its 6 Cl, Pu shares faces with 2 Ag, and corners with 6 Ag. That count leaves out K.", "The magnetic order is undecided, since the lowest states are too close to rank with confidence. The spins lie 7.2 Å or more apart and hardly couple, so they would be paramagnetic at all but the lowest temperatures.", "An order of the f orbitals strains the crystal by up to 0.4% and shifts atoms by up to 0.01 Å, which is averaged out in the structure that is given.", "Occupations of the f shells' natural orbitals, out of 1 for each spin, with U = 1 eV on Pu: Pu, majority 1.00, 0.99 × 4, 0.07 × 2 and minority 0.04 × 2, 0.03, 0.02 × 2, 0.01, 0.00. These 5f orbitals are found without spin–orbit coupling, which would mix them, so the real states are combinations of them.", "The electrons with a U may settle in several states, and this is the lowest that a search found in this cell. The orbitals with a U have less symmetry than the starting structure, and the atoms were free to follow.", "The band gap is direct, at the zone-boundary point k = (0.5, 0, 0.5). Both edges of the gap belong to the majority spin. The conduction bands are as low at a point near k = (0.09, 0.33, 0.49), to within 0.01 eV. Here k is in the reciprocal axes of the conventional cell."]}, "run_times": {"relaxation_and_ground_state": ["The learned potential PET-OMat, first guess at the structure, which DFT may not use (10 atoms): 9 s on 4 vCPUs (AMD EPYC).", "r²SCAN+U single point, 10 runs (10 atoms, spin-polarised): from 47 s (3×3×3 k-mesh, light settings) to 10 min (48 k-points) on 4 vCPUs (Intel Xeon), summing to 30 min.", "r²SCAN+U single point, 7 runs (20 atoms, 24 k-points, spin-polarised, light settings): 26 to 65 s each on 16 vCPUs, summing to 6.0 min.", "r²SCAN+U search for the lowest filling of the orbitals, 3 runs (10 atoms, spin-polarised, light settings): from 51 s (12 k-points) to 2.9 min (2×2×2 k-mesh) on 4 vCPUs (Intel Xeon), summing to 5.4 min.", "r²SCAN+U relaxation, 7 runs (spin-polarised): from 4.0 min (10 atoms, 48 k-points, 7 steps) to 13 min (10 atoms, 50 k-points, 16 steps) on 16 vCPUs, summing to 59 min.", "r²SCAN+U single point with band energies, 2 runs (10 atoms, 144 k-points, spin-polarised): 2.4 min (bands at 70 k-points) and 2.9 min (bands at 157 k-points) on 16 vCPUs (Intel Xeon).", "r²SCAN+U single point with band energies (10 atoms, 3×3×3 k-mesh, bands at 19 k-points, spin-polarised): 2.4 min on 4 vCPUs (Intel Xeon).", "r²SCAN+U+SOC single point with band energies, 2 runs (10 atoms, 3×3×3 k-mesh): 3.6 min (bands at 19 k-points) and 10 min (with a search for the band edges over many further k-points) on 16 vCPUs (Intel Xeon).", "Together these used 25 vCPU-hours."]}}